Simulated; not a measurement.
{"formula": "Cs2NpI4Cl2", "space_group": "C2/m", "property": "altermagnetism and spin splitting", "method": {"name": "r²SCAN+U (U = 1 eV on Np)", "program": "dft", "known_error": "Its classing of a given order agreed with a second analysis for all 137 antiferromagnets in our tests, so it is as sure as the calculated order and structure."}, "notes": ["These values belong to the calculated collinear order, which may well not be the real one, and another order would have others.", "The values leave out spin–orbit coupling.", "The remaining notes are on the crystal's structure and ground state.", "The moments on neptunium are the spins alone, without the orbital moment, which opposes the spin and is usually as large or larger. The real moments on neptunium, and their order, may be quite different, or they may vanish.", "r²SCAN+U can choose the wrong magnetic order, or give one to a crystal that really has none."], "values": {"is_altermagnet": false, "largest_spin_moment_within_a_sphere_μB": 2.94}, "structure": {"cell": {"a": 13.666, "b": 8.477, "c": 6.829, "beta": 98.2}, "sites": [["Cs", "4i", 0.3393, 0, 0.7036], ["Np", "2a", 0, 0, 0], ["I", "8j", 0.101, 0.2538, 0.7907], ["Cl", "4i", 0.1478, 0, 0.281]], "relaxed_in": "r²SCAN+U (U = 1 eV on Np)", "starting_structure": "a calculated one from the Alexandria database"}, "ground_state": {"method": "r²SCAN+U", "program": "dft", "energy_above_hull_meV_per_atom": 23, "magnetic_order": "antiferromagnetic"}, "notes_on_the_results": {"notes": ["In the calculated order, spins are opposed in all of the Np–Np pairs at 6.83 Å and in half at 8.04 Å. The real crystal's pattern can be another.", "It isn't an altermagnet, since a translation takes one spin's atoms to the other's, which makes the two spins' bands the same at every k-point. None of the orders that were searched is one."]}}